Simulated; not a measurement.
{"material": "amorphous Si₅₆H₃₄C₁₀ at 2.097 g/cm³", "nominal_atomic_percent": {"C": 10.0, "H": 34.0, "Si": 56.0}, "how_its_cells_were_made": "Learned potentials (NEPs) cooled 6 melts of about 130 atoms (starting temperature 2800 to 3200 K) at 6.1 to 28 K/ps, at the stated density. Of several coolings of each, the amorphous one of lowest energy was annealed by the learned potential PET-MAD. The amorphous ones were 6 from NEP89. VASP, in r²SCAN+rVV10 without spin, then relaxed each glass's atoms at 0 K. Springs hindered gas molecules from forming while it was hot. The density is an input. So fast a quench leaves far more dangling bonds than a real film has, and the composition may really crystallise or unmix.", "caution": "Some of these results are doubtful; see the notes after them.", "remarks": ["Some of these results are doubtful; see the notes after them."], "cell": "Number 2 of 6. One cell's values scatter about the glass's.", "atoms_in_the_cell": {"C": 13, "H": 44, "Si": 72}, "structure": {"method": "A learned potential's quench, last relaxed in r²SCAN+rVV10 by our DFT code.", "cubic_cell_side_angstrom": 12.074, "positions_angstrom": {"C": [[10.19, 7.31, 5.24], [2.04, 9.44, 4.3], [9.83, 4.42, 8.55], [11.57, 3.15, 6.29], [0.16, 5.92, 7.35], [6.99, 10.68, 6.34], [8.9, 9.14, 8.38], [10.37, 0.89, 4.51], [9.59, 1.15, 7.52], [3.0, 10.97, 6.87], [1.52, 8.01, 4.32], [11.31, 10.2, 6.0], [1.6, 1.3, 4.85]], "H": [[9.54, 3.44, 8.96], [2.94, 9.41, 9.22], [0.85, 5.2, 3.77], [1.12, 6.13, 7.83], [6.83, 10.31, 7.35], [2.29, 7.3, 4.01], [9.81, 8.64, 8.06], [1.28, 10.13, 4.66], [2.24, 10.29, 7.26], [0.89, 6.82, 9.88], [0.48, 8.83, 8.37], [11.82, 9.32, 6.36], [10.28, 10.2, 6.36], [10.17, 7.59, 6.29], [1.19, 7.73, 5.32], [11.65, 3.86, 5.45], [10.36, 1.4, 8.27], [4.19, 8.06, 4.28], [8.74, 6.33, 6.91], [8.06, 8.68, 7.86], [2.34, 8.11, 7.03], [0.31, 5.96, 6.27], [11.27, 0.31, 4.72], [2.61, 11.44, 5.98], [9.54, 0.16, 4.53], [7.94, 11.22, 6.3], [2.88, 9.53, 4.98], [11.14, 6.12, 2.38], [0.67, 7.88, 3.64], [1.26, 1.88, 3.99], [8.97, 10.19, 8.1], [0.54, 0.47, 2.58], [11.56, 6.72, 7.63], [4.34, 7.35, 2.64], [10.27, 6.23, 5.18], [11.29, 10.19, 4.91], [7.24, 0.01, 8.29], [2.69, 1.18, 4.76], [11.06, 7.75, 4.77], [9.7, 0.07, 7.37], [3.87, 10.37, 6.58], [6.2, 11.4, 6.11], [11.82, 11.09, 6.36], [1.14, 0.32, 4.81]], "Si": [[1.37, 8.61, 1.17], [0.9, 3.31, 9.61], [3.23, 1.32, 11.48], [2.55, 10.0, 2.58], [7.34, 9.98, 11.67], [10.05, 2.08, 5.95], [10.02, 4.09, 11.87], [5.7, 8.6, 0.5], [10.41, 11.62, 1.25], [8.5, 4.28, 3.4], [5.66, 6.88, 2.06], [6.04, 2.74, 8.38], [11.28, 9.42, 1.3], [4.92, 11.22, 9.62], [1.32, 11.98, 11.56], [5.09, 7.85, 5.43], [11.76, 3.13, 1.77], [8.44, 6.56, 1.08], [1.31, 4.66, 2.45], [1.17, 2.3, 6.38], [10.54, 0.59, 11.2], [3.38, 1.67, 1.67], [7.22, 6.17, 3.6], [11.86, 6.66, 10.9], [8.78, 8.91, 10.23], [10.89, 8.79, 11.15], [5.37, 0.5, 1.35], [6.26, 5.9, 10.18], [2.97, 4.41, 9.88], [4.51, 4.05, 4.63], [8.27, 6.77, 10.83], [3.08, 3.68, 6.43], [6.92, 9.32, 5.05], [0.31, 9.64, 9.61], [8.43, 4.96, 7.38], [4.64, 2.76, 10.27], [3.73, 7.64, 7.29], [1.45, 1.31, 8.5], [3.49, 3.81, 2.57], [4.64, 7.49, 10.86], [10.41, 1.41, 2.7], [8.66, 7.89, 4.3], [3.71, 11.03, 11.6], [11.55, 4.24, 7.84], [6.15, 5.03, 7.96], [11.76, 2.58, 11.54], [10.0, 5.48, 10.1], [1.73, 0.01, 1.83], [5.92, 5.69, 5.47], [8.39, 10.43, 1.56], [6.69, 10.7, 3.14], [6.09, 2.32, 5.03], [3.75, 5.35, 7.9], [3.18, 5.9, 11.66], [4.71, 10.31, 1.77], [3.54, 0.24, 8.06], [8.03, 2.95, 0.05], [9.36, 8.42, 2.14], [4.75, 5.02, 1.07], [8.22, 3.45, 5.55], [1.9, 9.65, 11.26], [6.7, 0.94, 3.26], [6.43, 12.05, 11.24], [6.06, 4.02, 11.6], [4.35, 8.95, 9.11], [12.05, 11.91, 9.6], [8.34, 1.18, 10.7], [4.61, 1.91, 6.82], [10.17, 5.06, 1.97], [8.27, 2.27, 2.24], [7.93, 1.31, 8.45], [1.22, 6.31, 0.72]]}}, "density": {"method": "It's an input.", "g_per_cm3": 2.1}, "pressure": {"method": "The static pressure at that density, in r²SCAN+rVV10 by our DFT code.", "known_error": "It was within 1.5 GPa of VASP's in 19 films. It depends on the quench, and isn't a prediction of a deposited film's stress.", "gpa": 3.6}, "thermal_conductivity": {"method": "Calculated by the harmonic theory of Allen and Feldman, in r²SCAN+rVV10 without spin, by our plane-wave PAW DFT code. That relaxed the cell's atoms again at its volume, to 0.003 eV/Å, and found its force constants by perturbation theory, at 500 eV and the k-point (¼, ¼, ¼). They were interpolated to 4×4×4 wavevectors. The long-ranged forces of the Born charges are left out in this cell, where the filled and empty levels at that k-point, which may be a defect's, lie within 0.5 eV, and the levels there are smeared by 0.05 eV. A mode's diffusivity sums its couplings to the others by the heat flux, and we gave that sum's delta function a Gaussian's standard deviation of 1.2 meV, which is four spacings of the lower half of the modes. The modes have Bose–Einstein statistics, and the structure is frozen at every temperature. Anharmonicity, the long free paths of sound waves, any electrons' heat and a film's interfaces are left out.", "known_error": "It failed its check, and can read far too low. For 17 films of silicon nitride, silicon and carbon at room temperature, it gave a median 0.7 of the measured value, and 0.4 to 1.0 for eight in ten. It told them apart no better than one constant does. Hydrogenated silicon came out at a third of the measured value, and a bulk diamond-like carbon at under a tenth. Three carbon films read 0.8 to 1.5 at room temperature, and 0.4 to 0.9 at 100 K.", "at_300_k_w_per_m_k": 0.585, "along_x_y_and_z_at_300_k_w_per_m_k": [0.598, 0.544, 0.612], "by_temperature_w_per_m_k": {"100 K": 0.36, "150 K": 0.465, "200 K": 0.525, "250 K": 0.562, "300 K": 0.585, "400 K": 0.61, "500 K": 0.624, "600 K": 0.632}}, "notes_on_the_results": {"caution": ["Some or all of this glass's cells have partly unmixed, into domains about as wide as a cell. So the values can depend on the cell's size, and needn't be a uniform glass's."], "remarks": ["The cells together hold free molecules, which a real film might lose: 2 C2H6, 2 C3H8, 6 CH4."]}, "run_times": ["r²SCAN+rVV10 relaxation, perturbation theory and Allen–Feldman sums in our DFT code (129 atoms): 1,783 s on 16 vCPUs (AMD EPYC)."]}